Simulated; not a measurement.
{"formula": "Mn3Pt12Sn", "space_group": "P4/mmm", "property": "magnetocrystalline anisotropy and orbital moments", "method": {"name": "r²SCAN with spin–orbit coupling, in the projected form, by second variation, summed by tetrahedra", "program": "dft", "known_error": "On 20 ferromagnetic metals in our tests, given their measured structures and orders, it had the measured easy direction for 16 and the anisotropy constant within a factor of two for 10, but another order can reverse its sign. r²SCAN has no unique form for spins that can tilt. On 60 random magnets with small cells, in the DFT code but with smearing, older PAW data and coarser k-meshes, the spin–orbit part in its multicollinear form, which we trust less, differed from the projected form's by a median of 21%, and had the other sign for 6. In the projected form, second variation came within 10% of self-consistent runs for 56 of the 58 of those that had both."}, "notes": ["The anisotropy field is 2K/M, the magnetic hardness is √(K/μ₀M²), and the bound on the energy product is for a coercivity as large as that field.", "With so heavy an element, second variation can be a third off a self-consistent result.", "The anisotropy is for 0 K, and includes the dipolar energy. We haven't tested the orbital moments against measurements.", "An element's sites are numbered as they come in the structure.", "The remaining notes are on the crystal's structure and ground state.", "r²SCAN can give a metal moments that are too large, or that the real one lacks, and can choose the wrong order."], "values": {"anisotropy_constant_MJ_per_m3": 0.73, "anisotropy_energy_meV_per_magnetic_atom": 0.37, "easy_axis": "c", "direction_is_clear_of_the_k_point_error": true, "anisotropy_field_T": 2.7, "magnetic_hardness_parameter": 1.43, "bound_on_the_energy_product_kJ_per_m3": 89, "spin_magnetisation_T": 0.67, "orbital_moments_μB": {"spins along c": {"Mn1": 0.023, "Mn2": 0.023, "Pt1": 0.04, "Pt2": -0.005, "Pt3": 0.017, "Pt4": 0.024, "Pt5": 0.01, "Sn": -0.003}, "spins along a": {"Mn1": 0.02, "Mn2": 0.025, "Pt1": 0.032, "Pt2": 0.003, "Pt3": 0.011, "Pt4": 0.025, "Pt5": 0.006, "Sn": 0.0}}}, "structure": {"cell": {"a": 3.943, "c": 15.742}, "sites": [["Mn", "1a", 0, 0, 0], ["Mn", "2g", 0, 0, 0.2454], ["Pt", "1c", 0.5, 0.5, 0], ["Pt", "1d", 0.5, 0.5, 0.5], ["Pt", "2h", 0.5, 0.5, 0.2462], ["Pt", "4i", 0, 0.5, 0.1228], ["Pt", "4i", 0, 0.5, 0.3688], ["Sn", "1b", 0, 0, 0.5]], "relaxed_in": "r²SCAN", "starting_structure": "a calculated one from the Alexandria database"}, "ground_state": {"method": "r²SCAN", "program": "dft", "energy_above_hull_meV_per_atom": 6, "magnetic_order": "ferromagnetic"}, "notes_on_the_results": {"notes": ["Spin–orbit coupling is added to the collinear state by second variation. In r²SCAN the spin moments within atomic spheres are Mn1 4.06, Mn2 4.10, Pt1 0.24, Pt2 0.04, Pt3 0.18, Pt4 0.23, Pt5 0.10 μB.", "The easy axis is c. Spins at right angles to it, along a, cost 0.370 meV per magnetic atom more, so K = 0.73 MJ/m³, to within about 0.13 from the k-points and how they are summed.", "In meV per magnetic atom, the energy along a less that along c is made of +0.344 from spin–orbit coupling in second variation with smearing, +0.055 from removing the smearing and −0.029 from the dipolar fields between the atoms (without a sample's shape). Half the change in each element's spin–orbit energy is Mn +0.014, Pt +0.137, Sn −0.022. That splits what two elements cause together equally between them, and would add up to the first part if second order were exact. Here the shares add up to +0.129, which is far from it, so they are at best a rough guide to which element causes the anisotropy.", "Orbital moments are means over a site's atoms, projected on orthogonalised (Löwdin) atomic orbitals, in second variation, and positive where parallel to the atom's spin.", "The dipolar part is summed over the spin density of the run without spin–orbit coupling. It leaves out each atom's field on itself, taking an atom to be all the points that lie nearest to it.", "In its projected form, r²SCAN sees the spin density only along the direction that is being tested, so a tilt of the spins away from that direction has no exchange field.", "By the DFT code's own check, second variation's spin–orbit part may be off even in sign, through terms of higher order in the coupling or too coarse a k-mesh.", "The finest k-mesh has 5,400 points. The directions' energies are summed on it by tetrahedra, which have no smearing but converge more slowly with the k-mesh. The density, the spin and orbital moments and the elements' shares have a Gaussian smearing of 0.1 eV. The PAW data and the cutoff, of 627 eV, are the defaults of the DFT code."]}, "run_times": {"this_property": ["r²SCAN single point (16 atoms, 200 k-points, spin-polarised): 77 s on 8 vCPUs (Intel Xeon).", "NumPy and SciPy, dipolar sum over the spin density: 12 s on 8 vCPUs (Intel Xeon).", "r²SCAN single point with force-theorem magnetic anisotropy, continued from the converged state, 2 runs (16 atoms, 200 k-points, spin-polarised): 9.7 min (1,600-point k-mesh for the non-self-consistent bands) and 24 min (5,400-point k-mesh for the non-self-consistent bands) on 8 vCPUs (Intel Xeon).", "Together these used 4.7 vCPU-hours."]}}